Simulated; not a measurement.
{"formula": "Ba3VS5", "space_group": "Pnma", "property": "refractive index and optical absorption", "method": {"name": "r²SCAN+rVV10 by independent particles, moved to HSE06's gap, without excitons, local fields, phonons or spin–orbit coupling", "program": "dft", "known_error": "We have no test on magnets, and in our tests on 54 other crystals with direct gaps over 1.2 eV, it missed the refractive index measured below the gap by 3% on average."}, "notes": ["HSE06 can open a false gap in a magnetic chalcogenide, pnictide or intermetallic compound of V, Cr, Fe, Co or Ni that is really a metal, or make a real gap far too wide: in one of our tests three times the measured one.", "The onsets share the error of HSE06's gap. In our tests on 44 magnetic insulators of 3d metals, HSE06 missed the measured gap, mostly an edge of absorption, by 0.7 eV on average, and was usually too wide.", "Coordinates of k are in the reciprocal axes of the conventional cell.", "The remaining notes are on the crystal's structure and ground state.", "Without a U, the gap in r²SCAN+rVV10 of a compound with moments on an open d shell can be several times too narrow.", "r²SCAN+rVV10 can choose the wrong magnetic order, or give one to a crystal that really has none."], "caution": "Some of these results are doubtful; see the notes after them.", "values": {"refractive_index_at_long_wavelengths": 2.3, "electronic_permittivity": 5.31, "refractive_index_at_589_nm": 2.46, "refractive_index_at_589_nm_by_polarisation": {"along a": 2.49, "along b": 2.48, "along c": 2.42}, "birefringence_at_long_wavelengths": 0.037, "birefringence_at_589_nm": 0.062, "abbe_number": null, "onset_of_direct_absorption_at_1_per_μm_eV": 1.97, "onset_above_band_gap_eV": 0.04, "onset_of_direct_absorption_at_10_per_μm_eV": 2.58, "direct_absorption_at_589_nm_per_μm": 3.2, "efficiency_of_an_ideal_solar_cell_0.5_μm_thick_by_direct_absorption_percent": 16.4}, "structure": {"cell": {"a": 11.946, "b": 9.568, "c": 8.63}, "sites": [["Ba", "4c", 0.0216, 0.25, 0.1078], ["Ba", "8d", 0.1817, 0.0205, 0.587], ["V", "4c", 0.4048, 0.25, 0.8088], ["S", "4c", 0.2247, 0.25, 0.8633], ["S", "4c", 0.2646, 0.25, 0.3215], ["S", "4c", 0.4929, 0.25, 0.0281], ["S", "8d", 0.0526, 0.559, 0.1841]], "relaxed_in": "r²SCAN+rVV10", "starting_structure": "a guess, made by putting other elements into another crystal's structure, and relaxing or resizing it with learned potentials"}, "ground_state": {"method": "r²SCAN+rVV10", "program": "dft", "energy_above_hull_meV_per_atom": 0, "magnetic_order": "antiferromagnetic"}, "notes_on_the_results": {"notes": ["Every transition is moved up by 1.52 eV, which makes the least direct gap 1.95 eV, as in HSE06. That is also its band gap, to within 0.02 eV.", "The transition across r²SCAN+rVV10's least direct gap, at the zone-boundary point k = (0, 0, 0.5), is forbidden or nearly so: its Kane energy 2|p|²/m is under 0.01 eV. The first transition at that point whose mean Kane energy is 1 eV or more lies 2.95 eV higher.", "Some polarisation reaches 1 per μm at 1.95 eV, and at 2.06 eV all of them do, a spread of 0.11 eV. By axis, it is first reached at 2.06 eV along a, 1.95 eV along b and 1.97 eV along c.", "Up to 9 eV, the mean ε₂, smoothed by 0.1 eV, has 5 peaks, of which the lowest in energy and the most prominent are 0.43 at 2.1 eV, 1.5 at 2.7 eV, 4.9 at 5.1 eV and 6.1 at 7.3 eV.", "Light of 589 nm lies above the direct gap, so the index there is the real part of a complex one, which we haven't tested and which can change fast with the wavelength. The mean index rises by 0.3951 from 656 to 486 nm, for an Abbe number of 3.7, which doesn't count, since the crystal absorbs at or near those wavelengths.", "Sunlight (AM1.5G) offers 16.2 mA/cm² above the band gap of 1.93 eV, of which a film 500 nm thick on a mirror, with no reflection at its front, absorbs 11.0. With only the radiative loss of a perfect absorber with that gap, a film's efficiency would be 16.4%. That is as uncertain as the absorption near the edge.", "The shift exceeds the gap that it corrects, so the strength of the absorption near the edge is uncertain. Where that absorption is strong, the index is uncertain too, even at long wavelengths. In a magnet one shift for all transitions is crude, and those within an ion's own shell, which colour many such crystals, are missing."]}, "run_times": {"this_property": ["HSE06 single point with band energies (36 atoms, 8 k-points, bands at 6 k-points, spin-polarised): 79 s on 32 vCPUs (AMD EPYC).", "r²SCAN+rVV10 single point with independent-particle optics (36 atoms, 54 k-points, 401 bands, k·p interpolation between the k-points, spin-polarised): 3.7 min on 16 vCPUs (AMD EPYC).", "r²SCAN+rVV10 single point with independent-particle optics (36 atoms, 54 k-points, 1 k-point for the optics, 126 empty bands, spin-polarised): 3.2 min on 16 vCPUs (AMD EPYC).", "Together these used 2.5 vCPU-hours."]}}